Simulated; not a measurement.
{"formula": "La2ZnSnO6", "space_group": "R-3", "property": "Mössbauer parameters", "of": {"nucleus": "119Sn"}, "method": {"name": "r²SCAN", "program": "dft", "known_error": "In our tests its isomer shifts missed 27 measured ones by 0.12 mm/s on average, and its splittings were typically a quarter off, and too large for tin(II)."}, "notes": ["The parameters are for atoms at rest. Velocities are for the γ ray of 23.87 keV. The splitting has the sign of eQVzz, for the excited level's tabulated quadrupole moment Q of −132 mb (Stone, IAEA, INDC(NDS)-0833, 2021).", "The isomer shift is against CaSnO₃ or SnO₂, from the density at the nucleus by a straight line that is fitted to the measured shifts of 27 sites. How well it ranks similar crystals hasn't been tested.", "Spin–orbit coupling is left out, which can move the gradients at and beside Sn. In our tests it moved some heavy elements' by next to nothing, and Bi's in Bi₂Se₃ by over half.", "The remaining notes are on the crystal's structure and ground state.", "The gap in r²SCAN is typically 20 to 30% too narrow, by our tests."], "structure": {"cell": {"a": 5.743, "c": 13.698}, "sites": [["La", "6c", 0, 0, 0.2499], ["Zn", "3a", 0, 0, 0], ["Sn", "3b", 0, 0, 0.5], ["O", "18f", 0.0057, 0.4165, 0.2503]], "relaxed_in": "r²SCAN", "starting_structure": "a calculated one from the Alexandria database"}, "values": {"sites": {"Sn": {"isomer_shift_mm_per_s": 0.16, "quadrupole_splitting_mm_per_s": -0.17, "Vzz_1e21_V_per_m2": 2.04, "asymmetry": 0, "Vzz_axis": "along c"}}}, "ground_state": {"method": "r²SCAN", "program": "dft", "energy_above_hull_meV_per_atom": 38, "magnetic_order": "none"}, "notes_on_the_results": {"notes": ["By Löwdin's projections, Sn's valence shell holds 0.79 s and 1.56 p electrons, of which the p orbital along the axis of Vzz holds 0.53 electrons, and the two across it 0.52 each on average. These counts move charge from anions to cations, so they compare only between sites with like neighbours, and to about 0.03 electron. In our tests an imbalance of under 0.2 electron followed the gradient poorly. In a few test crystals an s electron was worth about +3.6 mm/s of shift, and a p electron −0.4."]}, "run_times": {"this_property": ["r²SCAN single point with electric field gradients (10 atoms, 7×7×7 k-mesh): 13 s on 4 vCPUs (AMD EPYC).", "r²SCAN single point (10 atoms, 7×7×7 k-mesh): 17 s on 4 vCPUs (AMD EPYC).", "Together these used 2.0 vCPU-minutes."]}}